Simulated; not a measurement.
{"formula": "SrAg2GeSe2S2", "space_group": "C2", "property": "quasiparticle band gap", "method": {"name": "G₀W₀ from r²SCAN with the DFT code's correction for the incomplete basis, without phonons or spin–orbit coupling, but for the values that name the coupling", "program": "The DFT code, with the basis correction from", "known_error": "In our tests on 29 compounds of Ag, G₀W₀ from r²SCAN with the basis correction and the self-energy's diagonal alone missed 16 measured band gaps by 0.2 eV on average (by 7% in the median) and by 0.4 at worst, and was too wide in 4 and too narrow in 12. It lay from 0.27 eV below to 0.70 eV above the 13 measured optical gaps, which excitons can lower, and differed from them by 9% in the median. Spin–orbit coupling was included in those tests."}, "notes": ["For the gap with spin–orbit coupling, each band edge is moved as the coupling moves it in r²SCAN.", "Coordinates of k are in the reciprocal axes of the conventional cell."], "structure": {"cell": {"a": 10.481, "b": 6.945, "c": 7.131, "beta": 131.74}, "sites": [["Ag", "4c", 0.1929, 0, 0.6766], ["Sr", "2a", 0, 1.0054, 0], ["Ge", "2b", 0, 0.4947, 0.5], ["Se", "4c", 0.1655, 0.6952, 0.8589], ["S", "4c", 0.1682, 0.3133, 0.4857]], "relaxed_in": "r²SCAN", "starting_structure": "a calculated one from the Open Quantum Materials Database"}, "values": {"band_gap_eV": 1.41, "gap_type": "indirect", "valence_top_at": "zone-boundary point k = (1, 0, 0)", "conduction_bottom_at": "Γ", "least_direct_gap_eV": 1.71, "least_direct_gap_at": "zone-boundary point k = (1, 0, 0)", "numerical_error_eV": 0.25, "quasiparticle_weight_at_valence_top": 0.77, "quasiparticle_weight_at_conduction_bottom": 0.8, "gap_between_the_same_states_in_r²SCAN_eV": 0.6, "gap_between_the_same_states_with_bare_exchange_eV": 6.7, "band_gap_with_spin_orbit_eV": 1.41, "least_direct_gap_with_spin_orbit_eV": 1.71}, "ground_state": {"method": "r²SCAN", "program": "dft", "energy_above_hull_meV_per_atom": 7, "band_gap_eV": 0.6, "magnetic_order": "none"}, "notes_on_the_results": {"notes": ["On 64 k-points, with the screening and the empty bands cut off at 100 eV, G₀W₀'s gap is an unconverged 1.11 eV between the final edge states. Extrapolating the mesh, from 32 and 64 points, changes that by 0.00 eV. The DFT code's own correction for the incomplete basis, taken from two further runs on that finer mesh, one without it and one with it and with the program's own choice of bands and screening cutoff, changes it by +0.31 eV. The numerical error is about ±0.25 eV, mostly from the basis. The basis's share of that error isn't measured for this crystal, but is taken as 40% of the correction, and at least 0.25 eV.", "The compact d levels of Ag converge very slowly with the basis in GW, so where they form a band edge, the gap rests on the DFT code's correction for that basis, and may be off by a few tenths of an eV.", "Spin–orbit coupling changes r²SCAN's gap by under 0.02 eV.", "As is usual, this G₀W₀ takes only the self-energy's diagonal, and linearises the quasiparticle equation. The weights Z are from the runs without the basis correction.", "The DFT code gives the quasiparticle levels and their correction for the basis, and our own scripts extrapolate them in k-points and interpolate them onto a denser mesh of k-points."]}, "run_times": {"this_property": ["G₀W₀@r²SCAN quasiparticle energies with their ground state, 2 runs (8 atoms, 493 bands, 100 eV screening cutoff): 16 s (32 k-points) and 17 s (4×4×4 k-mesh) on 16 vCPUs.", "r²SCAN single point with band energies (8 atoms, 5×5×5 k-mesh, bands at 18 k-points): 24 s on 4 vCPUs (Intel Xeon).", "G₀W₀@r²SCAN quasiparticle energies without the basis correction, with their ground state (8 atoms, 4×4×4 k-mesh, 493 bands, 100 eV screening cutoff): 7.3 min on 4 vCPUs (Intel Xeon).", "G₀W₀@r²SCAN quasiparticle energies with the basis correction, with their ground state (8 atoms, 4×4×4 k-mesh, 309 bands, 100 eV screening cutoff): 7.2 min on 4 vCPUs (Intel Xeon).", "r²SCAN+SOC single point with band energies (8 atoms, 72 k-points, with a search for the band edges over many further k-points): 11 s on 16 vCPUs (AMD EPYC).", "Together these used 71 vCPU-minutes."]}}